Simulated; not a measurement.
{"formula": "Ag2Te3", "space_group": "R-3m", "property": "optical response and colour of a metal", "method": {"name": "r²SCAN+rVV10", "program": "dft", "known_error": "In our tests on 21 metals, its reflectance near 633 nm missed the measured one by 4 percentage points in the median, but by 19 to 28 in copper, TiN and AuAl₂, and in an earlier test by 38 in VN."}, "notes": ["The spectrum is that of independent particles, without local fields or spin–orbit coupling. The free electrons' damping isn't calculated, but taken as 0.1 eV. The transitions between bands are smeared by 0.1 eV, and their lifetimes, which would smooth peaks and dips, are left out.", "A reflectance is a flat surface's at normal incidence, and the colour is that of its mirror reflection in daylight. They and ε are means over polarisations. The film is free-standing and has that mean ε, and the sunlight is AM1.5G. The sphere is far smaller than the wavelength, and a value for a range is a mean over photon energy.", "r²SCAN+rVV10 puts the filled d bands of Ag too high, so any transitions from them begin too low, in a true metal by some tenths of an eV.", "The lowest plasmon is taken as the first energy at which ε₁ rises through zero with an ε₂ under 2, or under 5 if that zero is sharp. The strongest peak of energy loss can lie far higher. Over 8 eV ε₁ often grazes zero, so the plasmon can be many eV wide, and another zero could have counted. Its energy hasn't been tested against measurement."], "values": {"unscreened_plasma_energy_of_free_electrons_eV": 5.8, "polarisation_of_plasmon_and_onset": "none, as they are those of the mean ε", "lowest_plasmon_eV": 15.76, "interband_onset_eV": null, "reflectance_percent": {"450 nm": 71, "550 nm": 78, "633 nm": 78, "650 nm": 78}, "permittivity_at_633_nm": {"ε1": -20, "ε2": 15}, "interband_ε2": {"0.5 eV": 112, "0.75 eV": 74, "1 eV": 46, "1.25 eV": 37, "1.5 eV": 23, "2 eV": 13, "3 eV": 4.8, "5 eV": 4.9}, "plasmonic_quality_−ε1/ε2_at_633_nm": 1.4, "colour_CIELAB": {"L*": 91, "a*": -3, "b*": 6, "C*": 6}, "sunlight_absorbed_by_an_opaque_piece_percent": 22, "daylight_through_a_10_nm_film_percent": 30, "width_of_hyperbolic_range_eV": 0.0, "absorption_of_a_small_sphere_in_water_um2_per_um3": {"400 to 700 nm": 23, "700 to 1350 nm": 2.7}, "mean_interband_ε2_from_800_to_2500_nm": 54}, "structure": {"cell": {"a": 4.167, "c": 25.335}, "sites": [["Ag", "6c", 0, 0, 0.3982], ["Te", "3a", 0, 0, 0], ["Te", "6c", 0, 0, 0.2076]], "relaxed_in": "r²SCAN+rVV10", "starting_structure": "a calculated one from the Alexandria database"}, "ground_state": {"method": "r²SCAN+rVV10", "program": "dft", "energy_above_hull_meV_per_atom": 59, "magnetic_order": "none"}, "notes_on_the_results": {"notes": ["The mean ε₁ first rises through zero at 6.75 eV, but with an ε₂ of 2.9 that is too damped to count as a plasmon. With such a loss a zero counts only if its width is under a fifth of its energy, and this one's width is 1.71 eV. The lowest zero that is sharp, or has little loss, is the plasmon at 15.76 eV. By axis, the lowest plasmons are: none under 8 eV (a zero at 3.82 eV is too damped) across c and 6.71 eV along c.", "Up to 8 eV, the mean ε₂ of the transitions between bands has local peaks of 6.2 at 4.2 eV and 5.4 at 7.3 eV. It is already over 1 at 0.3 eV, the lowest energy that is looked at, so no onset is given. A clear window, in which it stays under 1 just above the plasmon, is looked for only where the plasmon lies under 5 eV.", "At 633 nm, depending on the polarisation, it reflects 76% across c and 82% along c, a contrast of 6 points.", "The absorption of a small sphere of it in water has no strong, clear peak between 0.5 and 5 eV, but rises to 86 μm² per μm³ by 5 eV. The sphere's plasmon needs ε₁ near −3.5 and a small ε₂.", "From 7.48 eV to 7.79 eV, ε₁ is negative for one polarisation and positive for another, and that is the widest of several such stretches. But to count as hyperbolic it has to be larger in size than ε₂ in both, and no such range is 0.05 eV wide. Within that stretch it comes nearest at 7.64 eV, where ε is −1.2 + 3.6i across c and 0.46 + 3.6i along c."]}, "run_times": {"this_property": ["r²SCAN+rVV10 single point with independent-particle optics (5 atoms, 512 k-points, 36 empty bands): 8.5 min on 4 vCPUs (AMD EPYC)."]}}